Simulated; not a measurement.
{"formula": "CuRhF6", "space_group": "R-3", "property": "lattice thermal conductivity", "of": {"temperature_K": 600}, "method": {"name": "the phonons' Boltzmann equation with three-phonon, four-phonon and isotope scattering but none by spins, and wave-like tunnelling between branches, on forces from r²SCAN", "program": "The DFT code, phono3py 4.13 and FourPhonon 1.3, with our own scripts for the force constants and the isotopes' scattering", "known_error": "In our test of r²SCAN near 300 K on 7 crystals with such strongly damped phonons, it was typically a factor of 1.4 from the measured value, and mostly too low. None of those was a metal or a magnet, or held hydrogen. Our tests used an earlier version of our scripts."}, "notes": ["The crystal is taken as perfectly ordered, and any mixing of its elements on one kind of site, as in a solid solution, would usually lower the conductivity, and greatly if their masses differ widely.", "The conductivity is a mean over directions, for the perfect lattice as it is at 0 K, whether or not that survives to this temperature.", "The force constants were fitted to the forces in 170 randomly displaced supercells, with Born charges found by perturbation theory with PBEsol+U, on the crystal as relaxed in that, with a U of 7 eV on Cu and 3.5 eV on Rh.", "The forces are those of the ferromagnetic state that was calculated, at 0 K. Heat that the spins carry is left out, and so is their scattering of phonons. That scattering would lower the lattice's part, above all where the spins are disordered. In our test at 300 K, MnF₂, MnO and MnTe, and NiO and Fe₂O₃ with a U, came out at 0.7 to 1.4 times their measured conductivities, but Cr₂O₃ at 3.4 times.", "The strongest bonds set the cubic forces' share, which says little of a loosely held atom.", "The carriers' medians are weighted by the heat that each mode carries, and that of the free path needn't be the product of the other two. These medians follow whichever modes still carry the heat, so more scattering can raise them.", "Branches are counted from the lowest at each wavevector.", "The phonons' mesh has 1,089 wavevectors, and a listed mode's share of the heat is that of all its equivalent wavevectors together. The modes nearest Γ also stand for the longer waves that the mesh misses, so their shares, and those of the lowest frequencies, depend on the mesh.", "Tunnelling between branches is in the conductivity, and is left out of the shares of the heat and of the medians.", "The heat capacity and the diffusivity too are the vibrations' alone.", "Wavevectors q are in the reciprocal axes of the conventional cell.", "The remaining notes are on the crystal's structure and ground state.", "r²SCAN can choose the wrong magnetic order, or give one to a crystal that really has none."], "caution": "Some of these results are doubtful; see the notes after them.", "structure": {"cell": {"a": 4.855, "c": 13.453}, "sites": [["Cu", "3a", 0, 0, 0], ["Rh", "3b", 0, 0, 0.5], ["F", "18f", -0.001, 0.3478, 0.25]], "relaxed_in": "r²SCAN", "starting_structure": "a calculated one from the Open Quantum Materials Database"}, "values": {"conductivity_W_per_m_K": 5.1, "conductivity_by_axis_W_per_m_K": {"a": 4.4, "b": 4.4, "c": 6.5}, "isotopically_pure_conductivity_W_per_m_K": 5.1, "conductivity_in_100_nm_grains_W_per_m_K": 4.3, "conductivity_by_axis_within_one_100_nm_grain_W_per_m_K": {"a": 3.8, "b": 3.8, "c": 5.4}, "frequency_below_which_heat_is_carried_in_100_nm_grains_cm-1": {"50%": 83, "90%": 191}, "percent_of_heat_by_the_lowest_three_branches_in_100_nm_grains": 85, "lattice_thermal_diffusivity_mm2_per_s": 1.5, "isochoric_heat_capacity_MJ_per_m3_K": 3.43, "heat_carriers": {"median_free_path_nm": 12, "median_speed_km_per_s": 3.2, "median_lifetime_ps": 3.5, "percent_of_heat_capacity_that_carries_half_the_heat": 2.1}, "frequency_below_which_heat_is_carried_cm-1": {"50%": 77, "90%": 179}, "percent_of_heat_by_frequency_cm-1": {"0 to 50": 29, "50 to 100": 42, "100 to 150": 17, "150 to 200": 4, "200 to 250": 2, "250 to 300": 1, "over 300": 4}, "percent_of_heat_by_branch": {"1": 35, "2": 31, "3": 21, "4": 1, "5": 1, "6": 2, "7 to 24": 9}, "modes_that_carry_the_most_heat": [{"branch": 2, "at": "q = (1/11, 0, 0)", "equivalent_wavevectors": 6, "frequency_cm-1": 21, "speed_km_per_s": 4.3, "lifetime_ps": 28, "percent_of_heat": 4.7}, {"branch": 3, "at": "q = (1/11, 0, 0)", "equivalent_wavevectors": 6, "frequency_cm-1": 33, "speed_km_per_s": 5.2, "lifetime_ps": 11, "percent_of_heat": 2.8}, {"branch": 1, "at": "q = (1/11, 0, 0)", "equivalent_wavevectors": 6, "frequency_cm-1": 20, "speed_km_per_s": 3.9, "lifetime_ps": 20, "percent_of_heat": 2.7}, {"branch": 2, "at": "q = (0, 1/11, 1/3)", "equivalent_wavevectors": 6, "frequency_cm-1": 29, "speed_km_per_s": 3.4, "lifetime_ps": 23, "percent_of_heat": 2.4}, {"branch": 1, "at": "q = (1/11, 0, 1/3)", "equivalent_wavevectors": 6, "frequency_cm-1": 26, "speed_km_per_s": 2.4, "lifetime_ps": 32, "percent_of_heat": 1.6}, {"branch": 3, "at": "q = (0, 0, 1/3)", "equivalent_wavevectors": 2, "frequency_cm-1": 43, "speed_km_per_s": 5.1, "lifetime_ps": 13, "percent_of_heat": 1.4}, {"branch": 3, "at": "q = (1/11, 0, 1/3)", "equivalent_wavevectors": 6, "frequency_cm-1": 54, "speed_km_per_s": 5.0, "lifetime_ps": 5.8, "percent_of_heat": 1.3}, {"branch": 1, "at": "q = (0, 1/11, 1/3)", "equivalent_wavevectors": 6, "frequency_cm-1": 27, "speed_km_per_s": 2.7, "lifetime_ps": 18, "percent_of_heat": 1.2}], "heat_capacity_weighted_anharmonic_linewidth_percent_of_frequency": 5.7, "cubic_forces_at_classical_thermal_displacements_percent_of_harmonic": 25, "four_phonon_percent_of_heat_carrying_phonons_scattering": 12, "tunnelling_percent_of_conductivity": 11}, "ground_state": {"method": "r²SCAN", "program": "dft", "energy_above_hull_meV_per_atom": 0, "magnetic_order": "ferromagnetic"}, "notes_on_the_results": {"notes": ["Those differ slightly, which adds to the error of any difference between the runs, and can by itself fail a check.", "The Born charges and ε∞ were averaged over the lattice's symmetry, which moved the charges by up to 14% of the largest one.", "The isotopes' scattering is by Tamura's formula, with each atom's density of modes from our own sum over 41,666 wavevectors, in place of phono3py's widths.", "The conductivity along c may not be converged, since the mesh of phonons has no more wavevectors along c than the coarser one that checks it.", "The conductivity would be 13% higher without four-phonon scattering, and 1% lower in the relaxation-time approximation.", "Our own correction for the longest sound waves, which phono3py's mesh samples poorly, gives 8% of the conductivity.", "The grains' walls are taken to scatter every phonon. The conductivity in grains includes 0.54 W/(m K) of tunnelling, which was calculated again with the walls' scattering added to the modes' widths. The values by axis within one grain include tunnelling.", "Tunnelling isn't calculated again for the mean values without four-phonon scattering and with one isotope of each element, but is held at 0.54 W/(m K).", "By the fitted force constants, the lowest optical mode at Γ is 168 cm⁻¹, with 100% of its kinetic energy on F; and the lowest mode of the waves that double the cell, at q = (0, 1/2, 1), is 90 cm⁻¹, with 42% of its kinetic energy on Rh, 33% on F and 25% on Cu. A mode can be low because its atoms are heavy, so these shares needn't show which atom is held most loosely.", "At 600 K its phonons are strongly damped. Heat then also shifts their frequencies, which is left out, and can change the value by a third or more.", "A separate calculation of its harmonic spectrum, by frozen waves, found no imaginary mode at its own wavevectors.", "The remaining notes are on the crystal's structure and ground state.", "Without a U, the gap in r²SCAN of a compound with moments on an open d shell can be several times too narrow.", "The ground state leaves out spin–orbit coupling, which is strong on Rh, and can change or remove the moments, and with them the order and any gap."]}, "run_times": {"this_property": ["Drawing of randomly displaced supercells: 2 s on 4 vCPUs (AMD EPYC).", "r²SCAN single point, 174 runs (spin-polarised): from 18 s (32 atoms, 45 k-points) to 1.9 min (40 atoms, 98 k-points) on 16 vCPUs (AMD EPYC), summing to 1.7 h.", "PBEsol+U single point, 5 runs (8 atoms, 100 k-points, spin-polarised): 10 s to 2.2 min each on 4 vCPUs (AMD EPYC), summing to 7.8 min.", "PBEsol+U search for the lowest filling of the orbitals, 3 runs (8 atoms, 3×3×3 k-mesh, spin-polarised, light settings): 6 to 61 s each on 4 vCPUs (AMD EPYC), summing to 1.8 min.", "PBEsol+U single point, 7 runs (8 atoms, spin-polarised): from 7 s (60 k-points, light settings) to 29 s (100 k-points) on 4 vCPUs (AMD EPYC), summing to 1.8 min.", "PBEsol+U single point, 2 runs (8 atoms, spin-polarised): 13 s (432 k-points) and 19 s (480 k-points) on 16 vCPUs (AMD EPYC).", "PBEsol+U relaxation (8 atoms, 6×6×6 k-mesh, spin-polarised, 18 steps): 81 s on 4 vCPUs (AMD EPYC).", "PBEsol+U relaxation, 2 runs (8 atoms, 210 k-points, spin-polarised): 12 s (2 steps) and 28 s (10 steps) on 16 vCPUs (AMD EPYC).", "PBEsol+U single point with band energies, 2 runs (8 atoms, 432 k-points, spin-polarised): 13 s (bands at 45 k-points) and 24 s (bands at 657 k-points) on 16 vCPUs (AMD EPYC).", "PBEsol+U DFPT permittivity and Born charges with their ground state (8 atoms, 252 k-points, further k-points of its own for the field's response, spin-polarised): 61 s on 16 vCPUs (AMD EPYC).", "phono3py and FourPhonon, phonon Boltzmann transport with three-phonon scattering and randomly sampled four-phonon processes, after a fit of force constants to given forces (8 atoms, 1,089 three-phonon q-points): 4.4 min on 16 vCPUs (AMD EPYC).", "Together these used 31 vCPU-hours."]}}